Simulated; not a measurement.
{"formula": "KPtNpS3", "space_group": "Cmcm", "property": "plasma frequency and Fermi velocity", "method": {"name": "r²SCAN", "program": "The DFT code and BoltzTraP2 26.3.1", "known_error": "In our tests on 28 metals, its plasma frequencies missed the measured ones by 13% in the median and were mostly too high, most of all in the magnets Fe and FeSn, at 1.7 and 2.6 times the measured."}, "notes": ["BoltzTraP2 interpolated the bands from 480 irreducible k-points. The sums over the Fermi surface are at 300 K, without spin–orbit coupling. The plasma frequency is Drude's, unscreened. All electrons are taken to have one mean free path λ, which isn't calculated. Correlations that make electrons heavier are left out.", "In reality an actinide's 5f bands are much changed by spin–orbit coupling and by correlation, which are left out, so these figures are only a rough guide wherever those bands reach the Fermi level.", "These are the figures of the magnetic order that is given, and can change much with that order.", "The remaining notes are on the crystal's structure and ground state.", "A partly filled 5f shell has several states in r²SCAN, and a calculation can end in one that is up to 0.1 eV per atom above the lowest, with another gap and another ranking of the magnetic orders.", "The ground state's moments on neptunium are the spins alone, without the orbital moments that spin–orbit coupling brings. The real moments on neptunium, and their order, may be quite different, or they may vanish.", "r²SCAN puts the filled 5f levels of neptunium too high and the empty ones too low, which can close a gap.", "r²SCAN can give a metal moments that are too large, or that the real one lacks, and can choose the wrong order."], "caution": "Some of these results are doubtful; see the notes after them.", "structure": {"cell": {"a": 3.83, "b": 14.435, "c": 10.339}, "sites": [["K", "4c", 0, 0.2527, 0.25], ["Pt", "4c", 0, 0.5302, 0.25], ["Np", "4a", 0, 0, 0], ["S", "4c", 0, 0.9342, 0.25], ["S", "8f", 0, 0.3718, 0.5575]], "relaxed_in": "r²SCAN", "starting_structure": "a calculated one from the Alexandria database"}, "values": {"plasma_frequency_eV": 1.43, "rms_fermi_velocity_1e5_m_per_s": 2.53, "resistivity_times_mean_free_path_1e-16_ohm_m2": 67.2, "lowest_plasma_frequency_eV": 0.02, "highest_plasma_frequency_eV": 2.36, "resistivity_times_mean_free_path_along_best_axis_1e-16_ohm_m2": 25.3, "resistivity_times_mean_free_path_along_worst_axis_1e-16_ohm_m2": null}, "ground_state": {"method": "r²SCAN", "program": "dft", "energy_above_hull_meV_per_atom": 120, "magnetic_order": "antiferromagnetic", "kind_of_order_is_decided_in_this_method": false}, "notes_on_the_results": {"notes": ["The plasma frequency is 2.36 eV along a, 0.75 along c and 0.02 along b, with a root mean square of 1.43. On their own k-mesh, these sums have 0.29 states per eV and atom at the Fermi level.", "The resistivity times λ is 25.3 × 10⁻¹⁶ Ω m² along a, 194 along c and over 100000 along b, with a harmonic mean of 67.2. A product of over 999 isn't given as a value, since it is only rough, and the k-mesh's noise can make it far too low.", "A plasma frequency under 0.2 eV may be mostly the k-mesh's noise.", "The remaining notes are on the crystal's structure and ground state.", "The magnetic order is undecided, since the lowest states are too close to rank with confidence.", "Spin–orbit coupling takes the ground state's density of states at the Fermi level from 0.31 to 0.46 per eV per atom."]}, "run_times": {"this_property": ["r²SCAN single point with band energies, 8 runs (24 atoms, 216 k-points, spin-polarised): from 2.6 min (bands at 36 k-points) to 6.7 min (bands at 320 k-points) on 16 vCPUs (Intel Xeon), summing to 38 min.", "BoltzTraP2, band interpolation and Boltzmann transport, 4 runs (24 atoms, 24 bands): from 2 s (36 irreducible k-points) to 5 s (480 irreducible k-points) on 4 vCPUs (AMD EPYC), summing to 13 s.", "Together these used 10 vCPU-hours."]}}